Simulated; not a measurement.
{"formula": "Rb2RhCl2F4", "space_group": "I4/mmm", "property": "magnetic ordering temperature, exchange couplings and magnons", "method": {"name": "r²SCAN fit to collinear orders' energies, with a classical Monte Carlo", "program": "The DFT code and UppASD 6.0.2", "known_error": "On insulators in our tests, it came within a quarter of the measured ordering temperature for 8 of 17, and was mostly too high."}, "notes": ["These values belong to the calculated collinear order, which may well not be the real one, and another order would have others.", "The couplings are from the energies of collinear orders, with the relaxed crystal held. 12 runs were made, in cells of up to 36 atoms. The k-meshes have 27 to 63 points.", "The model leaves out anisotropy, which can hold a collinear order against a small gain.", "The Curie–Weiss temperature is much rougher than an ordering temperature, and can have the wrong sign where couplings compete.", "A coupling's neighbours are the number of such pairs that an atom of its first site has, on average.", "With the same couplings, quantum spins S would have mean-field and Curie–Weiss temperatures (S + 1)/S times as large as these classical ones.", "The remaining notes are on the crystal's structure and ground state.", "r²SCAN can choose the wrong magnetic order, or give one to a crystal that really has none."], "caution": "Some of these results are doubtful; see the notes after them.", "values": {"curie_temperature_K": null, "mean_field_temperature_K": null, "curie_weiss_temperature_K": -0.24, "model_keeps_the_order": false, "magnon_bandwidth_meV": null, "mean_spins_with_what_they_induce_μB": {"Rh": 1.0}, "chief_couplings": [{"pair": "Rh–Rh", "distance_Å": 6.32, "neighbours": 8, "J_meV": 0.0}, {"pair": "Rh–Rh", "distance_Å": 6.67, "neighbours": 4, "J_meV": -0.02}, {"pair": "Rh–Rh", "distance_Å": 8.41, "neighbours": 2, "J_meV": 0.0}]}, "structure": {"cell": {"a": 6.669, "c": 8.405}, "sites": [["Rb", "4d", 0, 0.5, 0.25], ["Rh", "2a", 0, 0, 0], ["Cl", "4e", 0, 0, 0.2775], ["F", "8h", 0.2026, 0.2026, 0]], "relaxed_in": "r²SCAN", "starting_structure": "a calculated one from the Alexandria database"}, "ground_state": {"method": "r²SCAN", "program": "dft", "energy_above_hull_meV_per_atom": 18, "magnetic_order": "ferromagnetic", "kind_of_order_is_decided_in_this_method": false}, "notes_on_the_results": {"notes": ["They are fitted to E = −Σ J e·e over pairs of unit vectors, so a positive J favours parallel spins. There are 3 couplings, out to 8.4 Å, which take in those of longer bonds. The fit misses the energies by 0.00 meV per spin, where those energies span 0.11 meV per spin. One of the orders lies 0.08 meV per spin below the calculated order.", "All of one atom's couplings add up to: Rh −0.06 meV.", "Cooled in UppASD, the model ends in a spiral with a period of about 8.2 Å, 0.08 meV per spin below this order. In that state the Rh–Rh pairs at 6.32 Å that are parallel in this order have a mean cosine of 0.00, and the Rh–Rh pairs at 6.67 Å that are parallel in this order have a mean cosine of −1.00.", "In a classical Monte Carlo (UppASD) the cooled state orders at 0.24 K, against 0.36 K in mean field. Since that state isn't the collinear order that was calculated, neither of its temperatures is given as a value.", "The remaining notes are on the crystal's structure and ground state.", "The magnetic order is undecided, since the lowest states are too close to rank with confidence.", "The gap depends on the order: in r²SCAN and on the same k-points, another state, with opposed spins and no net moment, has a gap that is 0.07 eV wider.", "Without a U, the gap in r²SCAN of a compound with moments on an open d shell can be several times too narrow.", "The ground state leaves out spin–orbit coupling, which is strong on Rh, and can change or remove the moments, and with them the order and any gap."]}, "run_times": {"this_property": ["r²SCAN single point, 8 runs (spin-polarised): from 12 s (18 atoms, 63 k-points) to 32 s (36 atoms, 3×3×3 k-mesh) on 16 vCPUs (Intel Xeon), summing to 2.4 min.", "r²SCAN single point, 4 runs (18 atoms, spin-polarised): from 24 s (54 k-points) to 32 s (63 k-points) on 4 vCPUs (Intel Xeon), summing to 1.8 min.", "UppASD, classical Heisenberg Monte Carlo temperature scan with the model's ground state (1 spin and 7 couplings per cell, supercells of some thousands of spins): 37 s on 16 vCPUs (AMD EPYC).", "Together these used 56 vCPU-minutes."]}}